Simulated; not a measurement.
{"formula": "Hf2TeS6", "space_group": "C2/m", "property": "Seebeck coefficient against doping and temperature", "of": {"carriers": "holes"}, "method": {"name": "Boltzmann equation at a constant relaxation time, on HSE06's bands with spin–orbit coupling, as our own script fitted them to its levels and r²SCAN's", "program": "The DFT code and BoltzTraP2 26.3.1", "known_error": "In our only tests with gaps over 1 eV in r²SCAN, on three oxides and TiCoSb, whose gaps reach 2.2 eV, it fell short of all 14 measured coefficients, typically by a third."}, "notes": ["BoltzTraP2 interpolated the bands from 367 k-points that symmetry leaves distinct, and misses further points near the edges by about 1 meV.", "Each mass is that of one parabolic band with as many holes and the same conductivity or Seebeck coefficient.", "The values without an axis are for grains of all orientations side by side. In so low a symmetry the axes are the conductivity's principal ones, which are found anew at each doping and temperature.", "While one sign of carrier conducts, the coefficient depends on how the relaxation time changes with energy, and not on its length. The second set of values has scattering in proportion to the density of states, which in doped crystals missed measurements by more, nearly always falling short, and sometimes had the wrong sign.", "The highest power factor is sought among the dopings of 10¹⁷ to 10²¹ per cm³ that give the coefficient the carriers' own sign, and leave the Fermi level within 0.5 eV of the gap.", "Doping only moves the Fermi level in the static crystal's bands, which is crude at 10²¹ per cm³. Phonon drag and polarons are left out, and whether the crystal can be so doped or so heated isn't calculated.", "The remaining notes are on the crystal's structure and ground state.", "The gap in r²SCAN+rVV10 is typically 20 to 30% too narrow, by our tests."], "caution": "Some of these results are doubtful; see the notes after them.", "values": {"net_doping_per_cm3": [1e+18, 1e+19, 1e+20, 1e+21], "seebeck_coefficient_microvolt_per_K": {"300 K": [608, 411, 222, 61], "600 K": [688, 489, 292, 103], "900 K": [722, 524, 326, 129]}, "seebeck_coefficient_with_scattering_by_density_of_states_microvolt_per_K": {"300 K": [541, 345, 169, 50], "600 K": [647, 450, 257, 84], "900 K": [693, 495, 298, 109]}, "seebeck_coefficient_by_axis_microvolt_per_K": {"best conducting": {"300 K": [606, 409, 218, 56], "600 K": [681, 483, 286, 97], "900 K": [715, 517, 319, 124]}, "second": {"300 K": [610, 413, 228, 64], "600 K": [694, 496, 299, 108], "900 K": [729, 530, 332, 135]}, "third": {"300 K": [610, 413, 225, 69], "600 K": [695, 497, 300, 108], "900 K": [730, 532, 333, 132]}}, "conductivity_over_relaxation_time_1e18_per_ohm_m_s": {"300 K": [0.025, 0.25, 2.5, 23], "600 K": [0.024, 0.24, 2.3, 21], "900 K": [0.022, 0.22, 2.1, 19]}, "conductivity_over_relaxation_time_by_axis_1e18_per_ohm_m_s": {"best conducting": {"300 K": [0.04, 0.4, 3.9, 34], "600 K": [0.036, 0.36, 3.5, 31], "900 K": [0.032, 0.31, 3.1, 27]}, "second": {"300 K": [0.028, 0.28, 2.8, 28], "600 K": [0.027, 0.27, 2.7, 26], "900 K": [0.026, 0.26, 2.5, 24]}, "third": {"300 K": [0.0082, 0.082, 0.81, 7.9], "600 K": [0.0079, 0.079, 0.79, 7.5], "900 K": [0.0075, 0.075, 0.74, 6.8]}}, "undoped_seebeck_coefficient_microvolt_per_K": {"900 K": -309}, "undoped_seebeck_coefficient_with_scattering_by_density_of_states_microvolt_per_K": {"900 K": -749}, "undoped_seebeck_coefficient_by_axis_microvolt_per_K": {"best conducting": {"900 K": -593}, "second": {"900 K": 67}, "third": {"900 K": 501}}, "undoped_conductivity_over_relaxation_time_1e18_per_ohm_m_s": {"900 K": 0.00024}, "undoped_conductivity_over_relaxation_time_by_axis_1e18_per_ohm_m_s": {"best conducting": {"900 K": 0.00044}, "second": {"900 K": 0.00023}, "third": {"900 K": 4.9e-05}}, "undoped_carriers_of_each_sign_per_cm3": {"900 K": 3900000000000000.0}, "fermi_level_below_the_valence_band_top_eV": {"300 K": [-0.11, -0.05, 0.01, 0.14], "600 K": [-0.29, -0.17, -0.04, 0.13], "900 K": [-0.48, -0.3, -0.12, 0.11]}, "conductivity_mass_in_electron_masses": {"300 K": [1.1, 1.1, 1.1, 1.2], "600 K": [1.2, 1.2, 1.2, 1.3], "900 K": [1.3, 1.3, 1.3, 1.5]}, "seebeck_mass_in_electron_masses": {"300 K": [2.4, 2.4, 2.5, 2.1], "600 K": [2.2, 2.2, 2.2, 1.9], "900 K": [2.0, 2.0, 1.9, 1.7]}, "highest_power_factor_over_relaxation_time_1e10_W_per_m_K2_s": {"300 K": 15, "600 K": 29, "900 K": 36}, "doping_at_that_power_factor_per_cm3": {"300 K": 3e+20, "600 K": 4e+20, "900 K": 5e+20}, "seebeck_coefficient_at_that_power_factor_microvolt_per_K": {"300 K": 144, "600 K": 171, "900 K": 181}, "gap_of_these_bands_eV": 1.75}, "structure": {"cell": {"a": 16.123, "b": 3.676, "c": 7.354, "beta": 102.36}, "sites": [["Hf", "4i", 0.3307, 0, 0.6625], ["Te", "2a", 0, 0, 0], ["S", "4i", 0.1673, 0, 0.0951], ["S", "4i", 0.1698, 0, 0.5785], ["S", "4i", 0.4932, 0, 0.7389]], "relaxed_in": "r²SCAN+rVV10", "starting_structure": "a calculated one from the Alexandria database"}, "ground_state": {"method": "r²SCAN+rVV10", "program": "dft", "energy_above_hull_meV_per_atom": 71, "magnetic_order": "none"}, "notes_on_the_results": {"notes": ["The bands are r²SCAN's, corrected by a fit to HSE06's own levels at 39 k-points. Near the edges the fit misses a point that is left out of it by about 3 meV, on average.", "The bands have a gap of 1.75 eV, against a gap of 1.37 eV in r²SCAN with spin–orbit coupling.", "Within 0.3 eV of their top, the valence bands have maxima at a point near k = (0, 0.09, 0.5) (2 valleys) and at a point near k = (0.99, 0.18, −0.5) (2 valleys, 0.05 eV lower). Here k is in the reciprocal axes of the conventional cell. Valleys with a barrier of under 15 meV between them count as one.", "The undoped values hang on the gap, and the coefficient above all on the assumption that electrons and holes have the same relaxation time. At 900 K they hold only for a perfect crystal, since a real one's defects can outnumber so few carriers. At 900 K the coefficient can be tens of μV/K off, since the sums count no state over 18 kT from the Fermi level. At 300 and 600 K the gap is too wide for the sums to give them."]}, "run_times": {"this_property": ["r²SCAN single point, 2 runs (9 atoms): 9 s (36 k-points) and 13 s (200 k-points) on 4 vCPUs (AMD EPYC).", "r²SCAN single point with band energies, 3 runs (9 atoms, 36 k-points): from 11 s (bands at 25 k-points) to 22 s (bands at 110 k-points) on 4 vCPUs (AMD EPYC), summing to 48 s.", "r²SCAN+SOC single point with band energies, 7 runs (9 atoms, 36 k-points): from 8 s (bands at 9 k-points) to 33 s (bands at 119 k-points) on 16 vCPUs (Intel Xeon), summing to 2.3 min.", "Gaussian-process model of a hybrid's correction to the bands, 3 runs: 1 to 2 s each on 4 vCPUs (AMD EPYC), summing to 5 s.", "HSE06+SOC single point with band energies, 2 runs (9 atoms, 25 k-points, light settings): 61 s (bands at 12 k-points) and 1.9 min (bands at 18 k-points) on 16 vCPUs (Intel Xeon).", "BoltzTraP2, band interpolation and Boltzmann transport (9 atoms, 8 bands, 367 irreducible k-points): 6 s on 4 vCPUs (AMD EPYC).", "BoltzTraP2, band interpolation and search for valleys (9 atoms, 8 bands, 367 irreducible k-points): 4 s on 4 vCPUs (AMD EPYC).", "Together these used 90 vCPU-minutes."]}}